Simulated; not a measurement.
{"formula": "CeNiC2", "space_group": "Amm2", "property": "the elastic constants, and the bulk, shear and Young's moduli", "method": {"name": "small strains, starting from the crystal as relaxed in r²SCAN", "program": "VASP 6.6.1", "run_in": "r²SCAN", "as_run": ["VASP strained the relaxed crystal, in r²SCAN."], "in_general": "The cell is strained slightly along each independent direction, its atoms are relaxed, and the elastic constants are read from the stresses, in the ground state's own method and magnetic order. The moduli are Hill's means for a dense polycrystal at 0 K. They say how a perfect crystal gives at first, and nothing of when it yields or breaks. Our DFT code, VASP or ABINIT gives the forces and stresses, and our own scripts fit the constants to them. Outside our DFT code they also relax the atoms, and they correct VASP's stress for its cutoff."}, "notes": ["VASP strained the relaxed crystal, in r²SCAN."], "structure": {"cell": {"a": 3.872, "b": 4.504, "c": 6.047}, "sites": [["Ce", "2a", 0, 0, 0], ["Ni", "2b", 0.5, 0, 0.3939], ["C", "4e", 0.5, 0.1525, 0.7035]], "relaxed_in": "r²SCAN", "starting_structure": "a calculated one from the Materials Project"}, "values": {"bulk_modulus_in_GPa": null, "shear_modulus_in_GPa": null, "Young's_modulus_in_GPa": null}, "notes_on_the_results": {"notes": ["Stiffness: no result. A strained cell's calculation didn't finish."]}, "run_times": {"this_calculation": ["The learned potential PET-OMat, finite-difference Hessian to precondition DFT's relaxation (8 atoms): 8 s on 4 vCPUs (Intel Xeon).", "VASP, r²SCAN relaxation in a fixed cell for the elastic constants, unfinished (8 atoms, 15×15×15 k-mesh, spin-polarised): 5.0 h on 32 vCPUs (AMD EPYC).", "Together these used 160 vCPU-hours."]}}